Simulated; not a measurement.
{"formula": "CsMgPO4", "space_group": "P2_1/c", "property": "Bader charges", "method": {"name": "r²SCAN, with Bader's analysis of the density", "program": "our DFT code", "known_error": "In our tests on over 100 crystals, our DFT code's and VASP's mean charges of an element differed by 0.01 e in the median, and by about 0.3 e at most, in perchlorates, where our DFT code's match a calculation with all the electrons."}, "notes": ["A Bader charge is not an oxidation state: in a salt it's usually smaller, and in an alloy it also counts how the atoms share the space.", "Our own script averages the atoms' charges, and gives any maximum of the density on a bond between two like atoms of a non-metal or metalloid to those atoms.", "The remaining notes are on the crystal's structure and ground state.", "The gap in r²SCAN is typically 20 to 30% too narrow, by our tests."], "structure": {"cell": {"a": 5.52, "b": 9.015, "c": 11.031, "beta": 119.34}, "sites": [["Cs", "4e", 0.0448, 0.0027, 0.2922], ["Mg", "4e", 0.3381, 0.6799, 0.5815], ["P", "4e", 0.3272, 0.2011, 0.0852], ["O", "4e", 0.0314, 0.2424, 0.4846], ["O", "4e", 0.3328, 0.0314, 0.0857], ["O", "4e", 0.4132, 0.2423, 0.732], ["O", "4e", 0.4716, 0.7385, 0.9625]], "relaxed_in": "r²SCAN", "starting_structure": "a measured one from the Crystallography Open Database"}, "values": {"mean_charges_e": {"Cs": 0.89, "Mg": 1.77, "P": 3.9, "O": -1.64}, "mean_basin_volumes_Å3": {"Cs": 36.6, "Mg": 5.1, "P": 2.7, "O": 18.3}}, "ground_state": {"method": "r²SCAN", "program": "our DFT code", "energy_above_hull_meV_per_atom": 0, "magnetic_order": "none"}, "run_times": {"this_property": ["Our DFT code, r²SCAN single point with Bader charges (28 atoms, 90 k-points): 24 s on 16 vCPUs (AMD EPYC)."]}}